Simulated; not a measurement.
{"title": "HCl breaking the last Si–Si back bond of (*Si)SiCl₃, on Si(100)-(2×1), with one Cl on each dimer atom (after 2 Cl₂)", "sort": "cleavage of the last back bond", "process": "chemical etching, by neutral molecules or atoms in a vacuum, with no ions, light or solvent", "equation": "(*Si)SiCl₃ + HCl(g) → *SiH + SiCl₄(g)", "notation": "A star marks an atom that is bound to the rest of the solid, a dot a dangling bond, and (g) one molecule or atom in the gas.", "surface": "Si(100)-(2×1), with one Cl on each dimer atom. The surface had already been through (*Si)₂(*SiCl)SiCl + Cl₂(g) → (*Si)₂SiCl₂ + *SiCl₂. Then came (*Si)₂SiCl₂ + Cl₂(g) → (*Si)SiCl₃ + *SiCl. Each earlier step gave the lowest such product that a search found, whatever its barrier.", "molecules": ["HCl, hydrogen chloride"], "series": [{"series": "A molecule breaks one of a surface atom's bonds (the proton's relay: none; the surface: Si(100)-(2×1), with one Cl on each dimer atom; the site: 1; the bond: to *Si (a back bond); the atom's end groups: Cl₃; the atom's bonds to the solid: 1; the earlier steps: 2 × Cl₂)", "what_changes": "the etchant", "here": "HCl"}, {"series": "A molecule breaks one of a surface atom's bonds (the etchant: HCl; the proton's relay: none; the surface: Si(100)-(2×1), with one Cl on each dimer atom; the site: 1; the bond: to *Si (a back bond); the atom's end groups: Cl₃; the atom's bonds to the solid: 1; the earlier steps: 2 × Cl₂)", "what_changes": "the reacting element", "here": "Si"}, {"series": "A molecule breaks one of a surface atom's bonds (the etchant: HCl; the proton's relay: none; the surface: Si(100)-(2×1), with one Cl on each dimer atom; the site: 1; the atom's end groups: Cl₃; the atom's bonds to the solid: 1; the earlier steps: 2 × Cl₂; the kind of bond: one to the solid)", "what_changes": "the atom's replaced neighbours", "here": "none, bond to *Si (a back bond)"}, {"series": "A molecule breaks one of a surface atom's bonds (the etchant: HCl; the proton's relay: none; the atom's end groups: Cl₃; the atom's bonds to the solid: 1; the earlier steps: 2 × Cl₂; the kind of bond: one to the solid)", "what_changes": "the surface and its site", "here": "Si(100)-(2×1), with one Cl on each dimer atom; site 1; (*Si)SiCl₃; bond to *Si (a back bond)"}, {"series": "A molecule breaks one of a surface atom's bonds (the etchant: HCl; the proton's relay: none; the surface: Si(100)-(2×1), with one Cl on each dimer atom; the site: 1; the atom's end groups at first: Cl; the kind of bond: one to the solid; the earlier steps' gas: Cl₂)", "what_changes": "the number of earlier steps on that atom, and where an atom has unlike bonds the one that breaks", "here": "2, (*Si)SiCl₃, bond to *Si (a back bond)"}, {"series": "A molecule breaks one of a surface atom's bonds (the etchant: HX; the proton's relay: none; the surface: Si(100)-(2×1), with one X on each dimer atom; the site: 1; the bond: to *Si (a back bond); the atom's end groups: X₃; the atom's bonds to the solid: 1; the earlier steps: 2 × X₂)", "what_changes": "the halogen X", "here": "Cl"}], "method": {"slab": "The slab was cut from the bulk crystal, with 7 atomic layers and an H-capped back. The lowest 2 layers and their H are held. For this record DFT relaxed all but the 32 held atoms of the slab's 84 (Si₅₆H₁₆Cl₁₂), in a periodic cell of 10.87 by 10.87 Å at 90° (1.18 nm²) that is 27.5 Å high.", "dft": "Plane-wave PAW DFT, with a cutoff of 510 eV (around which the plane waves fade out), a 2×2 mesh of k-points shifted from Γ by 0.5 and 0.5 of a step, Gaussian smearing of 0.01 eV and a dipole correction. Each gas is one molecule in a box, at the same cutoff. Structures were converged on r²SCAN+rVV10's own forces, to 0.03 eV/Å unless a doubt says otherwise, by our optimiser, in which a learned potential only chooses the next point. Each energy is then a single point with a search for lower electronic states, magnetic ones included. The values in HSE06-D3(BJ), rev-vdW-DF2, RPBE and ωB97M-V are such single points on r²SCAN+rVV10's structures, and not those methods' own minima or saddles. RPBE has no dispersion term, so can put a state that dispersion binds, as it does a large adsorbed molecule, far too high.", "search": "Paths were searched with the potential PET-MAD (PET-MAD-S 1.6, learned from r²SCAN without spin), with D3(BJ) added. From 1 choice of reacting atoms it relaxed 324 poses with the bonds half made, tried to climb from 44 of them to saddles, and drove the bonds from 78 other starts, and found 2 paths, repeats included. 3 of the lowest paths were then tried in DFT. A path, or another reaction altogether, may exist. Beside those counts, a second search from 33 new starts, with another learned potential, offered DFT two further paths. The lowest product was also sought by a second search, from new starts.", "zero_point_terms": "They are harmonic, from the vibrations of 10 atoms at and around the reacting bonds, with all the others held.", "warnings": "The optimiser's points go through the program's interface for dynamics, which can warn of a trajectory's energy whenever the search jumps to an unrelated structure. A real change of electronic state at a given structure shows against its single point, and is then listed as a doubt."}, "known_errors": ["Where 17 saddles from the same search were set against experiments, mostly for small molecules on silicon and metals, r²SCAN+rVV10's energy from the gas was off by 0.38 eV on average (70% of their mean size), and too low in 16. Against seven measured activation energies of eliminations from silanes, halodisilanes and germanes in the gas, r²SCAN+rVV10 with zero-point terms was off by 0.18 eV on average (8%), and missed our mark on the changes between like reactions (0.28 eV off, or about 100% of their mean size). On those molecules ωB97M-V (7%) and CCSD(T) (5%) met our marks. The highest step of one atom's removal didn't predict the measured activation energies of eight whole etches of Si and SiO₂, and missed our mark. Three of those, all by halogens or their atoms, had a stage for which no path to a stable product was found, and the other five were off by 0.8 eV on average (about 80%).", "In a random 44 steps with a whole barrier, a harder search from another seed moved that by a mean 0.04 eV (3%), and lowered no highest saddle by over 0.05 eV, but in two it found only a barrier 0.3 or 0.5 eV (5 or 48%) higher. Of eight with a partial or stray path, it lowered one by 1.05 eV (75% of those barriers' mean). Of 11 with no barrier, it gave a saddle in one. ", "Energies are electronic ones, extrapolated to no smearing, with no zero-point, thermal or entropy terms and no spin–orbit coupling. They hold for this slab and coverage, and the slab's size wasn't varied for this case.", "A surface that earlier steps prepared may not be in its lowest form. ", "The earlier steps leave the group in a pit, where its neighbours' new atoms can press on it, and its leaving relieves that strain. "], "doubts": ["Some of these results are doubtful; see the notes after them."], "reacting_bonds": {"mechanism_searched": "The reacting Si atom gains Cl, and the Si atom from which it parts gains H.", "where_the_product's_search_began": "directly", "bonds_to_form": ["Si49–Cl85", "Si41–H86"], "bonds_to_break": ["Cl85–H86", "Si49–Si41"]}, "outcome": "No path for this step was found, so the barrier is unknown. The search ended thus: “The search hadn't ended after 540 DFT calculations.” The product is the lowest that a separate search with the potential found, relaxed by DFT.", "values": [{"quantity": "barrier", "definition": "No path was found.", "eV": null}, {"quantity": "adsorption energy", "definition": "The energy of the adsorbed complex less that of the reactants apart. It's negative where the gas binds, before it reacts. Only places near the reacting sites were searched.", "eV": {"r²SCAN+rVV10": -0.21, "HSE06-D3(BJ)": -0.22, "rev-vdW-DF2": -0.19, "RPBE": 0.05, "ωB97M-V": -0.2}, "agreement": "The slab's 4 methods with dispersion agree on the sign, and span 0.03 eV, or 14% of r²SCAN+rVV10's value. RPBE, without dispersion, has the opposite sign to r²SCAN+rVV10.", "zero_point_term_to_add_eV": {"r²SCAN+rVV10": 0.03}}, {"quantity": "reaction energy", "definition": "The energy of the products apart less that of the reactants apart. It's negative where the step releases energy.", "eV": {"r²SCAN+rVV10": -2.99, "HSE06-D3(BJ)": -2.68, "rev-vdW-DF2": -2.74, "RPBE": -4.33, "ωB97M-V": -2.77}, "agreement": "The slab's 4 methods with dispersion agree on the sign, and span 0.31 eV, or 10% of r²SCAN+rVV10's value. RPBE, without dispersion, has the same sign as r²SCAN+rVV10.", "zero_point_term_to_add_eV": {"r²SCAN+rVV10": 0.06}}], "states": {"about": "All of these are r²SCAN+rVV10's, unless a key names another method. An atom's number is its place in the cell, and a bonded neighbour is any atom within about 1.3 times the sum of the covalent radii, which at a saddle can be a mere contact. Energies count from the surface before the step, with any arriving gas far away. Stiff vibrations are the harmonic ones above 1300 cm⁻¹, of the atoms around the reacting bonds alone. Bader's charges are left out where their basins were doubtful, and on a slab with covalent bonds between like atoms, where their signs can mislead. Löwdin's are on another scale, and are too positive by the electrons that their orbitals miss, as their mean shows. A slab's gap and edges are those of the whole thin slab at its k-points, surface states and underside included, so they aren't the material's own. Those points omit Γ, so they can overstate even the slab's gap, and serve only to compare states. Where a molecule has no bound empty level, its LUMO is a state of its box. The dipole is the whole cell's, and is positive where its positive end is on top.", "in_order": [{"state": "the surface before the step", "is": "a minimum", "lengths_Å": {"Si49–Si41": 2.48}, "bonded_neighbours_Å": {"Si41": "Si50 2.38, Si37 2.43, Si34 2.46, Si49 2.48", "Si49": "Cl73 2.06, Cl81 2.07, Cl83 2.07, Si41 2.48"}, "loewdin_charges_e": {"Si41": 0.02, "Si49": 0.86, "mean of all atoms": 0.05}, "gap_eV": {"r²SCAN+rVV10": 1.65, "HSE06-D3(BJ)": 2.11}, "band_edges_from_the_vacuum_eV": {"r²SCAN+rVV10": {"highest_filled": -6.33, "lowest_empty": -4.67}, "HSE06-D3(BJ)": {"highest_filled": -6.66, "lowest_empty": -4.55}}, "dipole_e_Å": -0.72}, {"state": "the arriving gas", "is": "a molecule of HCl", "lengths_Å": {"Cl85–H86": 1.28}, "stiff_vibrations_per_cm": [2972], "bonded_neighbours_Å": {"Cl85": "H86 1.28", "H86": "Cl85 1.28"}, "loewdin_charges_e": {"Cl85": -0.19, "H86": 0.28, "mean of all atoms": 0.05}, "homo_lumo_gap_eV": {"r²SCAN+rVV10": 7.77, "HSE06-D3(BJ)": 8.29}}, {"state": "the adsorbed complex", "is": "a minimum off the path, the lowest that was found with the gas whole, which may lie at another site", "energy_eV": -0.21, "lengths_Å": {"Cl85–H86": 1.29, "H86–Cl83": 2.46, "Cl85–Cl83": 3.75}, "stiff_vibrations_per_cm": [2851], "bonded_neighbours_Å": {"Cl83": "Si49 2.09", "Cl85": "H86 1.29", "H86": "Cl85 1.29"}, "loewdin_charges_e": {"Cl83": -0.2, "Cl85": -0.21, "H86": 0.25, "mean of all atoms": 0.04}, "gap_eV": {"r²SCAN+rVV10": 1.65, "HSE06-D3(BJ)": 2.11}, "dipole_e_Å": -0.88}, {"state": "the surface after the step", "is": "a minimum", "lengths_Å": {"Si41–H86": 1.47}, "stiff_vibrations_per_cm": [2300], "bonded_neighbours_Å": {"Si41": "H86 1.47, Si37 2.33, Si50 2.33, Si34 2.35", "H86": "Si41 1.47"}, "loewdin_charges_e": {"Si41": 0.11, "H86": -0.04, "mean of all atoms": 0.04}, "gap_eV": {"r²SCAN+rVV10": 1.67, "HSE06-D3(BJ)": 2.13}, "band_edges_from_the_vacuum_eV": {"r²SCAN+rVV10": {"highest_filled": -6.25, "lowest_empty": -4.58}, "HSE06-D3(BJ)": {"highest_filled": -6.58, "lowest_empty": -4.46}}, "dipole_e_Å": -0.66}, {"state": "the leaving gas", "is": "a molecule of SiCl₄", "lengths_Å": {"Si49–Cl85": 2.02}, "bonded_neighbours_Å": {"Si49": "Cl73 2.02, Cl85 2.02, Cl83 2.02, Cl81 2.02", "Cl85": "Si49 2.02"}, "loewdin_charges_e": {"Si49": 1.19, "Cl85": -0.2, "mean of all atoms": 0.08}, "homo_lumo_gap_eV": {"r²SCAN+rVV10": 7.08, "HSE06-D3(BJ)": 7.89}}]}, "structures": {"about": "Positions in Å of the reacting groups and the atoms that hold them, with the vacuum along +z. The minima and saddles are r²SCAN+rVV10's. The slab is periodic in its plane, so two bonded atoms may be printed a cell apart.", "the surface before the step": "Si34 2.79 8.09 12.64; Si37 5.37 5.47 12.47; Si41 4.25 6.81 14.16; Si49 3.63 6.35 16.51; Si50 6.26 7.76 15.00; Cl73 3.23 8.35 16.79; Cl81 5.39 5.77 17.44; Cl83 2.27 5.55 17.85", "the surface after the step": "Si34 2.75 8.15 12.42; Si37 5.47 5.42 12.22; Si41 4.22 6.79 13.63; Si50 5.96 7.64 14.94; H86 3.48 5.86 14.50"}, "notes_on_the_results": {"doubts": ["The layer is crowded, with a Cl of the reacting atom 3.04 Å from another atom's, and the energies include that strain or its relief."]}, "run_times": ["search for the lowest product with the learned potential PET-MAD and D3(BJ), 3 runs (82 to 86 atoms): 88 to 240 s each on 16 vCPUs (AMD EPYC, Intel Xeon).", "r²SCAN+rVV10 relaxation, with the learned potential PET-MAD choosing the steps, 14 runs (80 to 86 atoms): 18 to 91 s each on 16 vCPUs (AMD EPYC, Intel Xeon).", "r²SCAN+rVV10 single point, with a search for lower electronic states, 14 runs (80 to 86 atoms): 49 to 377 s each on 16 vCPUs (AMD EPYC, Intel Xeon).", "r²SCAN+rVV10 relaxation of a molecule in the DFT code, with the learned potential PET-MAD choosing the steps, 4 runs (2 to 5 atoms): 10 to 24 s each on 8 vCPUs (AMD EPYC).", "r²SCAN+rVV10 single point of a molecule in the DFT code, with a search for lower electronic states, 4 runs (2 to 5 atoms): 13 to 27 s each on 8 vCPUs (AMD EPYC).", "relaxations with the learned potential PET-MAD and D3(BJ) (84 atoms): 289 s on 8 vCPUs (AMD EPYC).", "search for the step's paths with the learned potential PET-MAD and D3(BJ), 2 runs (86 atoms): 6,011 to 12,948 s each on 16 vCPUs (AMD EPYC, Intel Xeon).", "starts for a second search with the learned potential PET-MAD and D3(BJ), 2 runs (86 atoms): 208 to 239 s each on 8 vCPUs (AMD EPYC).", "searches for saddles and their ends with a learned potential, and not DFT, 2 runs (86 atoms): 170 to 182 s each on one shared H100.", "r²SCAN+rVV10 search for saddles and their ends in the DFT code, with the learned potential PET-MAD choosing the steps, 2 runs (86 atoms): 1,292 to 8,087 s each on 16 vCPUs (AMD EPYC).", "first guesses at the step's saddles with the learned potential PET-MAD and D3(BJ) (86 atoms): 180 s on 16 vCPUs (Intel Xeon).", "relaxations with a learned potential, and not DFT (81 atoms): 9 s on one shared H100.", "checks of the proposed structures with the learned potential PET-MAD and D3(BJ) (86 atoms): 29 s on 8 vCPUs (AMD EPYC).", "rev-vdW-DF2 single point of a molecule in the DFT code, with a search for lower electronic states, 2 runs (2 to 5 atoms): 8 to 12 s each on 8 vCPUs (AMD EPYC).", "RPBE single point of a molecule in the DFT code, with a search for lower electronic states, 2 runs (2 to 5 atoms): 5 to 7 s each on 8 vCPUs (AMD EPYC).", "HSE06-D3(BJ) single point of a molecule in the DFT code, with a search for lower electronic states, 2 runs (2 to 5 atoms): 11 to 13 s each on 8 vCPUs (AMD EPYC).", "ωB97M-V single point of a molecule in the DFT code, with a search for lower electronic states, 2 runs (2 to 5 atoms): 29 to 57 s each on 8 vCPUs (AMD EPYC).", "rev-vdW-DF2 single point, with a search for lower electronic states, 4 runs (81 to 86 atoms): 34 to 54 s each on 16 vCPUs (AMD EPYC).", "RPBE single point, with a search for lower electronic states, 4 runs (81 to 86 atoms): 31 to 61 s each on 16 vCPUs (AMD EPYC, Intel Xeon).", "HSE06-D3(BJ) single point, with a search for lower electronic states (84 atoms): 16 s on one H100.", "ωB97M-V single point, with a search for lower electronic states, 3 runs (81 to 86 atoms): 33 to 39 s each on one H200.", "HSE06-D3(BJ) single point, with a search for lower electronic states, 3 runs (81 to 86 atoms): 13 to 22 s each on one H200.", "r²SCAN+rVV10 force constants by finite differences in the DFT code, 4 runs (81 to 86 atoms): 166 to 630 s each on 16 vCPUs (AMD EPYC).", "r²SCAN+rVV10 force constants by finite differences in the DFT code, 2 runs (2 to 5 atoms): 21 to 55 s each on 8 vCPUs (AMD EPYC).", "single points on a second search's paths with the learned potential PET-MAD and D3(BJ) (86 atoms): 90 s on 4 vCPUs (AMD EPYC).", "ωB97M-V single point, with a search for lower electronic states (86 atoms): 36 s on one H100."]}